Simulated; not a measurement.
{"formula": "HfZr4N", "space_group": "C2/c", "property": "vacancy", "of": {"defect": "Zr vacancy", "site": ["Zr", "8f", 0.1019, 0.4111, 0.952], "charge": 0}, "method": {"name": "r²SCAN supercell, relaxed in a fixed cell", "program": "dft", "known_error": "In 25 pure metals the vacancy's energy was 0.3 eV from the measured one on average and up to 1.1 eV off; no alloy or metallic compound was checked, and of magnetic compounds only two oxides, whose O vacancies were 0.3 and 0.9 eV too high."}, "notes": ["It is in a supercell of 72 atoms that repeats every 11.8 Å.", "In the compound the chemical potential of Zr is at most its element's, and wherever it is lower, the vacancy costs less by as much.", "An element's sites are numbered in the order in which the structure lists them.", "The values leave out spin–orbit coupling."], "caution": "Some of these results are doubtful; see the notes after them.", "structure": {"cell": {"a": 14.256, "b": 5.655, "c": 6.122, "beta": 104.21}, "sites": [["Hf", "4e", 0, 0.0834, 0.25], ["Zr", "8f", 0.1019, 0.4111, 0.952], ["Zr", "8f", 0.2033, 0.0747, 0.6575], ["N", "4c", 0.25, 0.25, 0]], "relaxed_in": "r²SCAN", "starting_structure": "a calculated one from the Alexandria database"}, "values": {"formation_energy_with_its_atom_put_in_its_element_eV": 3.22, "the_same_with_no_atom_moved_eV": 3.5, "element_as": "ω-Zr (space group P6/mmm, lower in r²SCAN than its usual form)", "change_of_net_moment_muB": null}, "ground_state": {"method": "r²SCAN", "program": "dft", "energy_above_hull_meV_per_atom": 34, "magnetic_order": "none"}, "notes_on_the_results": {"notes": ["Of the sites that DFT relaxed, the cheapest is Zr1.", "Relaxing moves the nearest atom, N, by 0.12 Å outwards.", "A learned potential (PET-OMat) gave DFT its first guesses, and found no other low minimum by pushing the atoms around this vacancy. Also relaxed: Zr2, 0.53 eV higher (its largest move is Zr's 0.12 Å). That comparison is only on the relaxation's coarser k-points.", "It came out with a moment of 0.8 μB, which isn't settled, since r²SCAN gives false moments to some non-magnetic metals."]}, "run_times": {"this_property": ["The learned potential PET-OMat, relaxations of a supercell with a vacancy (71 atoms, 2 defect positions): 31 s on 16 vCPUs (AMD EPYC).", "r²SCAN relaxation in a fixed cell, 5 runs (12 k-points): from 2.4 min (71 atoms, 5 steps) to 17 min (71 atoms, spin-polarised, 4 steps) on 16 vCPUs (Intel Xeon), summing to 36 min.", "r²SCAN single point, 8 runs: from 69 s (12 atoms, 600 k-points) to 34 min (71 atoms, 100 k-points, spin-polarised) on 16 vCPUs, summing to 91 min.", "r²SCAN single point (12 atoms, 72 k-points): 18 s on 4 vCPUs (Intel Xeon).", "Together these used 34 vCPU-hours.", "Its runs, timed or not, include those on the perfect crystal, but not any shared ones behind its element's energy."]}}